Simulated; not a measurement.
{"formula": "ScAu2In", "space_group": "P4/mmm", "property": "Mössbauer parameters", "of": {"nucleus": "197Au"}, "method": {"name": "r²SCAN", "program": "dft", "known_error": "Those of linear gold(I) were 11 to 38% too small, and those of square-planar gold(III) up to 1.9 mm/s off, most of all where the measured one is near zero."}, "notes": ["Spin–orbit coupling is left out, which can move the gradients at and beside Au and In. In our tests it moved some heavy elements' by next to nothing, and Bi's in Bi₂Se₃ by over half.", "The line was fitted to shifts from −1.47 to +2.45 mm/s, so one outside that range may be further off."], "caution": "The crystal's structure or ground state is in some doubt; see the notes after the results.", "structure": {"cell": {"a": 3.481, "c": 6.517}, "sites": [["Sc", "1a", 0, 0, 0], ["Au", "2h", 0.5, 0.5, 0.2279], ["In", "1b", 0, 0, 0.5]], "relaxed_in": "r²SCAN", "starting_structure": "a calculated one from the Open Quantum Materials Database"}, "values": {"sites": {"Au": {"isomer_shift_mm_per_s": null, "quadrupole_splitting_mm_per_s": -0.77, "Vzz_1e21_V_per_m2": -7.28, "asymmetry": 0, "Vzz_axis": "along c (towards a neighbouring Au)"}}}, "ground_state": {"method": "r²SCAN", "program": "dft", "energy_above_hull_meV_per_atom": 85, "magnetic_order": "none"}, "notes_on_the_results": {"notes": ["The parameters are for atoms at rest. Velocities are for the γ ray of 77.3 keV. The splitting has the sign of eQVzz, for the ground level's tabulated quadrupole moment Q of +547 mb (Stone, IAEA, INDC(NDS)-0833, 2021).", "At Au the isomer shift comes out as +4.87 mm/s.", "By Löwdin's projections in the DFT code, Au's d orbitals hold 9.63 electrons, and dxy + dx²−y² − (dxz + dyz)/2 − dz² is −0.02, with z along the axis of Vzz. These counts move charge from anions to cations, so they compare only between sites with like neighbours, and to about 0.03 electron. A positive imbalance makes Vzz more positive, but uneven p orbitals, which aren't counted, often outweigh it.", "The isomer shift is against a source in Pt, from the density at the nucleus by a straight line that is fitted to the measured shifts of 12 sites. It misses those by nearly a fifth of their range, so the shift isn't given as a value.", "The remaining notes are on the crystal's structure and ground state.", "Another structure of this formula, a measured one (COD 1510427) in space group Fm-3m, lies 67 meV per atom below the crystal."]}, "run_times": {"this_property": ["r²SCAN single point with electric field gradients (4 atoms, 12,288 k-points): 92 s on 4 vCPUs (Intel Xeon).", "r²SCAN single point with electric field gradients on a coarser k-mesh as a check (4 atoms, 5,054 k-points): 44 s on 4 vCPUs (Intel Xeon).", "r²SCAN single point (4 atoms, 2,700 k-points): 30 s on 4 vCPUs (Intel Xeon).", "Together these used 11 vCPU-minutes."]}}